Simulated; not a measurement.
{"formula": "Ti4FeZn3", "space_group": "P4/mmm", "property": "magnetocrystalline anisotropy and orbital moments", "method": {"name": "r²SCAN with spin–orbit coupling, in the projected form, by second variation, summed by tetrahedra", "program": "dft", "known_error": "On 20 ferromagnetic metals in our tests, given their measured structures and orders, it had the measured easy direction for 16 and the anisotropy constant within a factor of two for 10, but another order can reverse its sign. r²SCAN has no unique form for spins that can tilt. On 60 random magnets with small cells, in the DFT code but with smearing, older PAW data and coarser k-meshes, the spin–orbit part in its multicollinear form, which we trust less, differed from the projected form's by a median of 21%, and had the other sign for 6. In the projected form, second variation came within 10% of self-consistent runs for 56 of the 58 of those that had both."}, "notes": ["The anisotropy is for 0 K, and includes the dipolar energy. We haven't tested the orbital moments against measurements.", "An element's sites are numbered as they come in the structure.", "The remaining notes are on the crystal's structure and ground state.", "r²SCAN puts the magnetic metals Cr, Fe and Co too low in energy beside many of their compounds, so one that has been made can seem unstable, most of all where that element is among its competing phases.", "r²SCAN can give a metal moments that are too large, or that the real one lacks, and can choose the wrong order."], "structure": {"cell": {"a": 3.031, "c": 12.989}, "sites": [["Ti", "2g", 0, 0, 0.1099], ["Ti", "2g", 0, 0, 0.3682], ["Fe", "1c", 0.5, 0.5, 0], ["Zn", "1d", 0.5, 0.5, 0.5], ["Zn", "2h", 0.5, 0.5, 0.2383]], "relaxed_in": "r²SCAN", "starting_structure": "a calculated one from the Alexandria database"}, "values": {"anisotropy_constant_MJ_per_m3": -0.087, "anisotropy_energy_meV_per_magnetic_atom": -0.065, "easy_plane_at_right_angles_to": "c", "direction_is_clear_of_the_k_point_error": true, "orbital_moments_μB": {"spins along c": {"Ti1": -0.013, "Ti2": -0.014, "Fe": 0.026}, "spins along a": {"Ti1": -0.013, "Ti2": -0.009, "Fe": 0.027}}}, "ground_state": {"method": "r²SCAN", "program": "dft", "energy_above_hull_meV_per_atom": 18, "magnetic_order": "antiferromagnetic"}, "notes_on_the_results": {"notes": ["In the calculated order, spins are parallel out to 12.86 Å, and opposed in all of the Fe–Fe pairs at 12.99 Å and in all at 13.34 Å. The real crystal's pattern can be another.", "Spin–orbit coupling is added to the collinear state by second variation. In r²SCAN the spin moments within atomic spheres are Ti1 ±0.65, Ti2 ±0.65, Fe ±1.66 μB. The magnetic atoms are taken to be those of Fe.", "The spins lie in the plane at right angles to c. Along c they cost 0.065 meV per magnetic atom more, so K = −0.087 MJ/m³, to within about 0.003 from the k-points and how they are summed.", "In meV per magnetic atom, the energy along a less that along c is made of −0.0312 from spin–orbit coupling in second variation with smearing, −0.0038 from removing the smearing and −0.0301 from the dipolar fields between the atoms (without a sample's shape). Half the change in each element's spin–orbit energy is Ti +0.0063, Fe −0.0263, Zn −0.0111. That splits what two elements cause together equally between them, and would add up to the first part if second order were exact.", "Orbital moments are means over a site's atoms, projected on orthogonalised (Löwdin) atomic orbitals, in second variation, and positive where parallel to the atom's spin.", "The dipolar part is summed over the spin density of the run without spin–orbit coupling. It leaves out each atom's field on itself, taking an atom to be all the points that lie nearest to it. With touching spheres as the atoms, it would be −0.0300 meV per magnetic atom, in place of −0.0301.", "In its projected form, r²SCAN sees the spin density only along the direction that is being tested, so a tilt of the spins away from that direction has no exchange field.", "The finest k-mesh has 1,296 points. The directions' energies are summed on it by tetrahedra, which have no smearing but converge more slowly with the k-mesh. The density, the spin and orbital moments and the elements' shares have a Gaussian smearing of 0.1 eV. The PAW data and the cutoff, of 561 eV, are the defaults of the DFT code."]}, "run_times": {"this_property": ["r²SCAN single point (16 atoms, 162 k-points, spin-polarised): 92 s on 4 vCPUs (Intel Xeon).", "NumPy and SciPy, dipolar sum over the spin density: 21 s on 4 vCPUs (Intel Xeon).", "r²SCAN single point with force-theorem magnetic anisotropy, continued from the converged state, 2 runs (16 atoms, 162 k-points, spin-polarised): 4.9 min and 17 min (1,296-point k-mesh for the non-self-consistent bands) on 4 vCPUs (Intel Xeon).", "Together these used 93 vCPU-minutes."]}}